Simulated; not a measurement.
{"material": "amorphous B₅₅Si₃₉O₆ at 2.184 g/cm³", "family": "covalent amorphous films", "design": {"base": "B", "second": "O", "second_percent": 6, "third": "Si", "third_percent": 39, "fourth": null, "fourth_percent": 0, "packing": 91}, "nominal_atomic_percent": {"B": 55.0, "O": 6.0, "Si": 39.0}, "method": "One cell of this glass, which learned potentials quenched from the melt and DFT then relaxed. One cell's values scatter about the glass's. Springs hindered gas molecules from forming while it was hot, and where there is Si they also hinder any O from bonding to C or H. The density is an input. So fast a quench leaves far more dangling bonds than a real film has, and the composition may really crystallise or unmix. VASP then calculated the cells in r²SCAN+rVV10 at one k-point, without spin. A cell counts as relaxed if no force is over 0.15 eV/Å. A learned potential proposes how the ions follow a strain or a field, and directions in which it slides are pinned. That can leave one cell's modulus a fifth too high. The moduli are Voigt's averages, an upper bound. Neighbours are counted within 0.4 Å of the sum of their covalent radii but not across four-membered rings, and their means are over the atoms other than hydrogen. The mean bond length averages each kind of bond's median, and leaves out bonds to hydrogen. The formation energy is from the elements' crystals and molecules, whose runs had their own cutoff and k-meshes, with no correction. The electrons' responses are plain r²SCAN's. The spectrum is of independent electrons on a finer mesh, with the empty bands raised by HSE06's shift. The index is at 633 nm, from ε∞ in a finite field, with that spectrum's dispersion. A defect's absorption can pull a cell's index below √ε∞.", "check_against_measurements": {"summary": "Against measurements on deposited films, at their measured densities, this method's mean error, and its root-mean-square error in a change, were: Young's modulus 15% high and 31% (9 cases, and 4 with no value); index 31% high and 76% (10 cases, and 7 with no value); dielectric constant κ 4% low and 23% (13 cases, and 1 with no value). Over amorphous materials of all sorts, they were 1% high and 2% for 50 bond lengths, and 1% high and 13% for 53 coordination numbers. The index did no better than predicting no change. No formation energy or thermal conductivity was compared.", "properties": {"Young's modulus": {"bar": "missed, with an error in a change of 31%, against a bar of 22% and 143% for predicting no change", "least_change_taken_as_resolved": "37%"}, "dielectric constant κ": {"bar": "missed, with an error in a change of 23%, against a bar of 15% and 40% for predicting no change", "least_change_taken_as_resolved": "27%"}, "mean bond length": {"bar": "missed, with an error in a change of 2.7% among films, against a bar of 2% and 22% for predicting no change", "least_change_taken_as_resolved": "4%"}, "mean coordination number": {"bar": "missed, with an error in a change of 13% (15% among films), against a bar of 10% and 69% for predicting no change", "least_change_taken_as_resolved": "17%"}}, "failed": {"refractive index": "an error in a change of 76%, against a bar of 3.5% and 18% for predicting no change"}}, "atoms_in_the_cell": {"B": 54, "O": 6, "Si": 38}, "density_g_per_cm3": 2.184, "youngs_modulus_gpa": 149.308, "mean_coordination": 4.673, "mean_bond_length_angstrom": 1.98, "formation_energy_ev_per_atom": 0.111, "pressure_gpa": -4.933, "bulk_modulus_gpa": 84.936, "shear_modulus_gpa": 61.85, "hse06_gap_between_levels_at_gamma_ev": 0.458, "failures": ["It gave no response to a field. The electrons didn't reach self-consistency."], "structure_from_the_learned_potential": {"cubic_cell_side_angstrom": 10.992, "positions_angstrom": {"B": [[2.037, 6.938, 5.772], [8.371, 7.152, 4.154], [10.38, 10.965, 4.486], [6.29, 8.874, 4.537], [7.827, 7.557, 7.222], [2.89, 4.073, 1.613], [10.22, 5.184, 4.137], [0.638, 5.952, 6.408], [7.647, 5.818, 7.874], [1.15, 4.26, 2.19], [10.231, 1.672, 1.813], [1.557, 0.149, 1.876], [10.282, 10.001, 2.969], [5.669, 6.182, 3.437], [4.011, 10.476, 0.452], [7.064, 6.037, 4.701], [2.206, 6.139, 4.19], [2.872, 10.179, 1.595], [0.126, 10.511, 5.98], [7.378, 6.16, 2.92], [0.05, 8.348, 8.019], [3.15, 10.327, 4.544], [7.48, 8.173, 10.664], [10.764, 0.043, 1.521], [8.0, 8.835, 4.318], [3.547, 10.897, 6.206], [10.681, 3.336, 1.508], [10.304, 0.049, 9.017], [8.857, 10.253, 3.992], [2.6, 6.932, 2.786], [1.892, 5.085, 5.511], [9.137, 8.524, 8.069], [9.129, 6.71, 8.067], [8.733, 10.721, 2.197], [5.304, 7.957, 3.385], [10.622, 6.706, 7.391], [0.226, 4.583, 5.363], [0.913, 9.338, 6.885], [6.094, 7.125, 0.363], [6.147, 7.141, 2.102], [1.028, 6.156, 2.814], [10.39, 9.939, 7.684], [7.416, 9.888, 1.564], [1.102, 4.779, 3.885], [0.637, 7.631, 6.508], [0.677, 1.021, 5.344], [7.049, 8.439, 2.905], [2.258, 5.747, 1.512], [5.71, 7.173, 4.935], [6.922, 8.379, 1.185], [0.302, 0.502, 3.019], [7.373, 7.692, 5.527], [1.901, 10.705, 5.712], [10.769, 7.339, 3.11]], "O": [[9.788, 6.704, 4.004], [10.726, 8.626, 2.811], [3.141, 7.563, 6.379], [8.183, 5.405, 2.074], [8.317, 2.196, 8.067], [8.808, 1.254, 2.03]], "Si": [[9.325, 7.586, 10.059], [4.159, 9.726, 9.593], [7.358, 9.053, 8.858], [2.179, 0.994, 3.827], [3.431, 8.778, 3.075], [7.252, 4.554, 6.287], [1.349, 0.795, 9.118], [2.425, 4.567, 9.059], [3.526, 2.859, 3.111], [3.887, 5.262, 3.1], [4.499, 7.487, 10.185], [0.696, 3.026, 8.615], [4.523, 6.651, 6.448], [5.552, 1.477, 3.054], [5.816, 0.138, 1.105], [5.972, 10.903, 8.668], [9.22, 4.217, 2.654], [5.342, 3.278, 7.193], [7.836, 2.302, 3.106], [5.196, 0.951, 6.742], [8.99, 1.548, 9.457], [0.638, 8.096, 9.999], [3.441, 3.263, 10.827], [6.58, 5.513, 10.122], [8.857, 5.29, 9.627], [2.581, 0.96, 0.235], [8.474, 1.004, 4.886], [0.044, 10.298, 10.696], [3.419, 4.605, 6.859], [5.948, 7.06, 8.23], [2.315, 6.451, 10.56], [0.032, 2.793, 6.27], [10.167, 3.396, 10.444], [8.697, 2.645, 6.537], [5.565, 3.331, 9.682], [5.215, 10.676, 4.754], [6.774, 1.367, 10.326], [2.586, 10.184, 7.827]]}}, "structure_relaxed_by_dft": {"cubic_cell_side_angstrom": 10.992, "positions_angstrom": {"B": [[2.026, 6.983, 5.755], [8.392, 7.176, 4.148], [10.37, 10.771, 4.625], [6.312, 8.846, 4.551], [7.835, 7.558, 7.218], [2.957, 4.092, 1.714], [10.163, 5.173, 4.123], [0.697, 5.932, 6.447], [7.661, 5.811, 7.85], [1.12, 4.328, 2.165], [10.286, 1.724, 1.699], [1.98, 0.413, 2.285], [10.35, 9.999, 3.0], [5.653, 6.178, 3.453], [4.013, 10.422, 0.349], [7.085, 6.033, 4.664], [2.161, 6.187, 4.141], [3.043, 10.254, 1.685], [0.048, 10.476, 6.118], [7.349, 6.169, 2.863], [0.005, 8.325, 8.073], [3.12, 10.028, 4.718], [7.426, 8.278, 10.646], [0.157, 0.226, 1.759], [8.009, 8.823, 4.281], [3.458, 0.148, 5.956], [10.679, 3.393, 1.454], [10.257, 0.055, 9.175], [8.867, 10.255, 3.971], [2.574, 6.965, 2.723], [1.886, 5.121, 5.471], [9.112, 8.533, 8.118], [9.149, 6.739, 8.091], [8.732, 10.725, 2.254], [5.297, 7.954, 3.383], [10.669, 6.582, 7.463], [0.229, 4.585, 5.338], [0.941, 9.315, 6.974], [6.037, 7.146, 0.327], [6.121, 7.141, 2.101], [1.009, 6.195, 2.755], [10.407, 9.958, 7.792], [7.517, 9.795, 1.508], [1.119, 4.805, 3.845], [0.666, 7.596, 6.631], [0.532, 0.977, 5.26], [7.095, 8.364, 2.879], [2.138, 5.753, 1.441], [5.712, 7.167, 4.924], [6.936, 8.303, 1.192], [0.525, 0.338, 3.424], [7.364, 7.683, 5.528], [1.832, 10.394, 5.916], [10.784, 7.329, 3.083]], "O": [[9.786, 6.689, 3.984], [10.707, 8.625, 2.797], [3.15, 7.594, 6.366], [8.158, 5.426, 2.028], [8.283, 2.156, 8.032], [8.886, 1.216, 1.91]], "Si": [[9.266, 7.61, 10.098], [4.106, 9.735, 9.484], [7.324, 9.074, 8.812], [2.35, 1.182, 4.379], [3.437, 8.748, 3.083], [7.258, 4.572, 6.253], [1.258, 0.925, 9.288], [2.394, 4.588, 9.014], [3.252, 2.31, 2.544], [3.858, 5.422, 2.915], [4.457, 7.499, 10.105], [0.632, 3.095, 8.633], [4.517, 6.646, 6.415], [5.496, 1.29, 2.902], [5.867, 10.974, 0.99], [5.919, 10.879, 8.546], [9.189, 4.218, 2.579], [5.348, 3.318, 7.15], [7.813, 2.283, 2.974], [5.228, 1.006, 6.627], [8.923, 1.57, 9.473], [0.604, 8.123, 10.063], [3.507, 3.397, 10.784], [6.585, 5.508, 10.154], [8.823, 5.314, 9.64], [2.766, 1.055, 0.251], [8.414, 1.023, 4.809], [0.102, 10.36, 10.85], [3.408, 4.613, 6.838], [5.934, 7.003, 8.196], [2.276, 6.446, 10.509], [10.965, 2.78, 6.255], [10.07, 3.423, 10.421], [8.654, 2.642, 6.521], [5.58, 3.352, 9.648], [5.247, 10.607, 4.717], [6.718, 1.318, 10.229], [2.466, 10.443, 7.919]]}}, "run_times": ["melt and quenches on learned NEPs in LAMMPS, and an anneal on PET-MAD-S 1.6, 6 runs (98 to 102 atoms): 3,614 to 5,274 s each on 4 vCPUs (AMD EPYC).", "r²SCAN+rVV10 relaxation in VASP, 6 runs (98 to 102 atoms): 646 to 1,896 s each on 16 vCPUs (AMD EPYC, Intel Xeon).", "r²SCAN response to a field in VASP, with no result, 2 runs: 76 to 3,695 s each on 16 vCPUs (AMD EPYC, Intel Xeon).", "r²SCAN+rVV10 elastic constants in VASP, 6 runs (98 to 102 atoms): 791 to 1,743 s each on 16 vCPUs (AMD EPYC, Intel Xeon).", "HSE06 levels in VASP, 4 runs (98 to 102 atoms): 86 to 116 s each on 16 vCPUs (AMD EPYC, Intel Xeon).", "r²SCAN optical spectrum in VASP, 4 runs (98 to 102 atoms): 299 to 614 s each on 16 vCPUs (AMD EPYC, Intel Xeon).", "r²SCAN response to a field in VASP, 2 runs (98 to 102 atoms): 2,264 to 2,557 s each on 16 vCPUs (AMD EPYC).", "r²SCAN+rVV10 force constants in VASP, 2 runs (98 to 102 atoms): 806 to 948 s each on 16 vCPUs (AMD EPYC, Intel Xeon)."]}